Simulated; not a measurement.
{"formula": "Pd2AuSe3", "space_group": "P-3m1", "property": "plasma frequency and Fermi velocity", "method": {"name": "r²SCAN", "program": "The DFT code and BoltzTraP2 26.3.1", "known_error": "In our tests on 28 metals, its plasma frequencies missed the measured ones by 13% in the median and were mostly too high, most of all in the magnets Fe and FeSn, at 1.7 and 2.6 times the measured."}, "notes": ["BoltzTraP2 interpolated the bands from 677 irreducible k-points. The sums over the Fermi surface are at 300 K, without spin–orbit coupling. The plasma frequency is Drude's, unscreened. All electrons are taken to have one mean free path λ, which isn't calculated. Correlations that make electrons heavier are left out."], "values": {"plasma_frequency_eV": 2.98, "rms_fermi_velocity_1e5_m_per_s": 5.0, "resistivity_times_mean_free_path_1e-16_ohm_m2": 30.9, "lowest_plasma_frequency_eV": 2.21, "highest_plasma_frequency_eV": 3.3, "resistivity_times_mean_free_path_along_best_axis_1e-16_ohm_m2": 26.6, "resistivity_times_mean_free_path_along_worst_axis_1e-16_ohm_m2": 45.7}, "structure": {"cell": {"a": 7.407, "c": 5.052}, "sites": [["Pd", "1a", 0, 0, 0], ["Pd", "3e", 0.5, 0, 0], ["Au", "2d", "1/3", "2/3", 0.3569], ["Se", "6i", 0.1756, 0.8244, 0.7467]], "relaxed_in": "r²SCAN", "starting_structure": "a calculated one from the Alexandria database"}, "ground_state": {"method": "r²SCAN", "program": "dft", "energy_above_hull_meV_per_atom": 47, "magnetic_order": "none"}, "notes_on_the_results": {"notes": ["The plasma frequency is 3.30 eV in the ab plane and 2.21 along c, with a root mean square of 2.98. On their own k-mesh, these sums have 0.27 states per eV and atom at the Fermi level.", "The resistivity times λ is 26.6 × 10⁻¹⁶ Ω m² in the ab plane and 45.7 along c, with a harmonic mean of 30.9."]}, "run_times": {"this_property": ["r²SCAN single point with band energies, 7 runs (12 atoms, 243 k-points): from 14 s (bands at 53 k-points) to 47 s (bands at 677 k-points) on 16 vCPUs (Intel Xeon), summing to 3.5 min.", "BoltzTraP2, band interpolation and Boltzmann transport, 4 runs (12 atoms, 5 bands): from 3 s (53 irreducible k-points) to 5 s (677 irreducible k-points) on 4 vCPUs (AMD EPYC), summing to 14 s.", "Together these used 56 vCPU-minutes."]}}